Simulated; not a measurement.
{"formula": "Mo2N", "space_group": "I4_1/amd", "property": "relaxed structure and ground state", "method": {"name": "r²SCAN0", "program": "dft", "in_general": "The crystal is relaxed with density functional theory in a plane-wave PAW code, using r²SCAN0, a hybrid of r²SCAN with a quarter of exact exchange, with spin. DFT starts from a learned potential's guess (PET-MAD or PET-OMat) where that lies near the starting structure, and from the starting structure too where the guess goes far. A few collinear magnetic orders are tried wherever a moment survives, and the relaxation keeps the starting symmetry unless such an order lowers it. All this is at 0 K, for perfectly ordered crystals, without zero-point energy, spin–orbit coupling, a Hubbard U or long-range dispersion forces. Here r²SCAN relaxes each crystal first and searches its magnetic orders. r²SCAN0 then relaxes it again on a coarser k-mesh, and its energy is corrected to the usual mesh by the change that r²SCAN shows between the two. In HSE06, where we tested it, that leaves an error of about 2 meV per atom in an insulator, and up to 20 in a metal. Where both functionals give a crystal no moments and a gap of over 0.15 eV, and r²SCAN shows that the coarser mesh displaces its structure, that is corrected in the same way."}, "notes": ["r²SCAN0 began from r²SCAN's result, and ran on a coarser k-mesh. Its energy is corrected to the usual mesh by the change that r²SCAN shows between the two, which in a metal leaves it uncertain by 5 to 20 meV per atom."], "values": {"volume_Å3_per_atom": 11.67, "density_g_per_cm3": 9.77, "formation_energy_eV_per_atom": -0.245, "band_gap_eV": 0.0, "magnetic_order": "none"}, "structure": {"origin_choice": 2, "cell": {"a": 4.22, "c": 7.86}, "sites": [["Mo", "8e", 0, 0.25, 0.1387], ["N", "4a", 0, 0.75, 0.125]], "relaxed_in": "r²SCAN0", "starting_structure": "a measured one from the Crystallography Open Database", "before_relaxation": {"space_group": "I4_1/amd", "origin_choice": 2, "cell": {"a": 4.2, "c": 8}, "sites": [["Mo", "8e", 0, 0.25, 0.133], ["N", "4a", 0, 0.75, 0.125]]}}, "measured": ["Measured at an unlisted temperature: a = 4.200 Å and c = 8.000 Å (Monatshefte für Chemie 101, 127, 1970; COD 1541975). The relaxed volume is 0.8% smaller. In the measured cell, the relaxed fractional coordinates put every atom within 0.05 Å of its measured place."], "notes_on_the_results": {"notes": ["Relaxed Mo₂N: space group I4_1/amd, 6 atoms in the primitive cell, 11.67 Å³ per atom, 9.77 g/cm³", "Neighbours: Mo has 3 N (1 at 2.07 and 2 at 2.11 Å) and 12 Mo at 2.74 to 3.03 Å. N has 6 Mo (2 at 2.07 and 4 at 2.11 Å) [NMo₆ octahedron].", "Formation energy: −0.245 eV per atom, from bcc Mo (space group Im-3m) and N₂ molecules.", "Magnetism: no moments. No lower state with moments came from a search in r²SCAN, or from a start with high spins in r²SCAN0.", "r²SCAN had relaxed the crystal to 11.96 Å³ per atom.", "Band gap (r²SCAN0): none, so it is a metal."]}, "run_times": {"this_calculation": ["r²SCAN single point, 14 runs: from 3 s (6 atoms, 432 k-points, light settings) to 18 s (6 atoms, 432 k-points, spin-polarised, light settings) on 4 vCPUs, summing to 1.9 min.", "r²SCAN relaxation, 2 runs (6 atoms): 9 s (600 k-points, 5 steps) and 13 s (1,152 k-points, 4 steps) on 4 vCPUs (Intel Xeon).", "r²SCAN0 single point, 4 runs (6 atoms, 6×6×6 k-mesh): from 18 s to 76 s (spin-polarised) on 16 vCPUs (AMD EPYC), summing to 3.1 min.", "PBEsol+U single point, 3 runs (6 atoms, 32 k-points, spin-polarised): 1 to 4 s each on 4 vCPUs (AMD EPYC), summing to 7 s.", "PBEsol+U search for the lowest filling of the orbitals (6 atoms, 32 k-points, spin-polarised, light settings): 43 s on 4 vCPUs (AMD EPYC).", "r²SCAN0 relaxation (6 atoms, 6×6×6 k-mesh, 6 steps): 73 s on 16 vCPUs (AMD EPYC).", "Together these used 82 vCPU-minutes."]}}